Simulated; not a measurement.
{"formula": "RaSr2CoO5", "space_group": "I4/mcm", "property": "effective masses", "method": {"name": "r²SCAN+U without spin–orbit coupling or phonons, as the bare bands' conductivity masses, averaged over each edge's carriers at 300 K", "program": "The DFT code and BoltzTraP2 26.3.1", "known_error": "We have no test on magnets or on bands as narrow as its electrons', whose masses depend strongly on the functional and the U, and whose real carriers often hop as small polarons."}, "notes": ["A carrier's mass is the harmonic mean over directions.", "The distance to the next band is the least at one k-point, among the states within 0.1 eV of the edge.", "Spin–orbit coupling on its heavy atoms can change the masses markedly.", "The moments are held in their order, which a real crystal may have lost at 300 K. Another order, even of nearly the same energy, can halve or double a heavy mass.", "Values are capped at 50 mₑ. A heavier mass is only rough, and the interpolation's noise can make it far too light.", "These masses can depend strongly on the U, and with the same U two codes differed by a quarter in one of our tests. Real carriers in such a crystal may hop as small polarons, which are left out.", "The remaining notes are on the crystal's structure and ground state.", "One compound that might be among its lowest competing phases, Ra₈Co₇O₂₁ (structure by analogy, space group Fdd2, with 72 atoms in its primitive cell), went uncalculated, so the energy above the hull may be too low.", "Nearly all the compounds of Ra from which the hull is built are copies of like elements' compounds, so a missing competing phase is likelier than usual.", "In our tests on oxides, the gap in r²SCAN with a U missed measured ones by 0.5 eV on average, and was about as often too wide as too narrow.", "r²SCAN+U can choose the wrong magnetic order, or give one to a crystal that really has none."], "caution": "Some of these results are doubtful; see the notes after them.", "structure": {"cell": {"a": 7.063, "c": 11.398}, "sites": [["Ra", "4a", 0, 0, 0.25], ["Sr", "8h", 0.1782, 0.6782, 0], ["Co", "4b", 0, 0.5, 0.25], ["O", "4c", 0, 0, 0], ["O", "16l", 0.1374, 0.6374, 0.3515]], "relaxed_in": "r²SCAN+U (U = 2.3 eV on Co)", "starting_structure": "a guess, made by putting other elements into another crystal's structure, with its cell estimated from like compounds, by learned potentials and a fit to DFT's volumes"}, "values": {"electron_mass_mₑ": 8.5, "electron_masses_by_direction_mₑ": {"in the ab plane": 5.9, "along c": "over 50"}, "electron_density_of_states_mass_mₑ": 7.0, "effective_density_of_conduction_states_at_300_K_per_cm3": 4.7e+20, "distance_to_the_next_conduction_band_of_its_spin_eV": 0.0, "hole_mass_mₑ": 1.1, "hole_masses_by_direction_mₑ": {"in the ab plane": 30, "along c": 0.39}, "hole_density_of_states_mass_mₑ": 5.0, "effective_density_of_valence_states_at_300_K_per_cm3": 2.8e+20, "distance_to_the_next_valence_band_of_its_spin_eV": 0.0}, "ground_state": {"method": "r²SCAN+U", "program": "dft", "energy_above_hull_meV_per_atom": 0, "magnetic_order": "antiferromagnetic"}, "notes_on_the_results": {"notes": ["Electrons: 5.90 mₑ in the ab plane and over 68 along c, with a harmonic mean of 8.49. Their density-of-states mass, with all bands and valleys, is 7.03 mₑ. At the edge's own wavevector, the next band of its spin lies 0.05 eV higher. Among the states within 0.1 eV of the edge, that vertical distance falls to zero.", "The gap of these bands, 0.48 eV, is well under HSE06's, 1.55, but HSE06 can overstate the gaps of such compounds, so either may be the nearer.", "The real crystal may be a metal, without these band edges.", "The magnetic cell is twice as large as the crystal's primitive cell. That folds the bands, so the next band can be the same one, brought from another wavevector."]}, "run_times": {"this_property": ["r²SCAN+U single point with band energies, 6 runs (36 atoms, 64 k-points, spin-polarised): from 54 s (bands at 1 k-point) to 8.5 min (bands at 320 k-points) on 16 vCPUs (Intel Xeon), summing to 30 min.", "BoltzTraP2, band interpolation and Boltzmann transport (36 atoms, 20 bands, 320 irreducible k-points): 3 s on 4 vCPUs (AMD EPYC).", "Together these used 7.9 vCPU-hours."]}}